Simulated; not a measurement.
{"material": "amorphous SiO₂/largely crystalline HfO₂ with an oxide layer of 75% Mg and 25% W", "family": "dipole layers between amorphous silica and largely crystalline hafnia", "design": {"dopant": "Mg", "codopant": "W", "share": 25}, "added_cations_1e14_per_cm2": {"Mg": 5.44, "W": 1.81}, "method": "Learned potentials made this structure. NEP89 quenched the two films, and PET-MAD relaxed them, and then, with every mass set to 25 u, melted the middle of the stack at 5000 K, held it at 3200 K for 4.5 ps, cooled it to 1400 K in 9 ps and then to 100 K, and relaxed it. r²SCAN at 500 eV (PAW, Γ point, dipole correction) then relaxed it for up to 12 steps, towards 0.12 eV/Å. Atoms tagged 0 stayed where the potentials put them, and those tagged 2 moved as one body. The undoped stacks' and crystalline oxides' values were calculated beforehand in the DFT code, with the same PAW files. A threshold shift is the vacuum step of a blank, which is the same stack with a layer of HfO₂, less this stack's.", "check_against_measurements": "This method missed its check: for six elements, differences between mean shifts were 0.32 V off, where 0.25 was allowed and predicting no change gives 0.44. That supports a large change's direction, and not its size. The other quantities are unchecked. No measured shift was compared for W.", "limits": "There is no silicon channel, gate metal or fixed charge, and the layer was put at the interface by hand. The potentials have no explicit long-range electrostatics. PET-MAD's energies favour large dipoles more than r²SCAN's do, so it probably exaggerates differences between layers. The slab's free faces can set its gap. The melt's height is fixed by an assumed volume for each oxide, which the added thickness mostly repeats.", "note": "This is one small glass. Its step scatters from glass to glass by 0.6 to 1.2 V, depending on the layer, so only the mean of many is a prediction. A state's shares are as the DFT code divides it among the atoms, and another division would give other shares.", "zero_of_the_shifts": "The blank only adds HfO₂ to HfO₂, which should shift nothing, yet its vacuum step lies 0.26 ± 0.05 V from that of the stack with no layer, for an unknown cause. So the zero of these shifts is unsure by about that much, and those from the blank were mostly more negative than the measured ones. This layer's mean shift is negative from the blank and positive from the stack with no layer, so the calculation doesn't show which way it moves a threshold.", "threshold_shift_of_all_cells_V": {"mean": -0.252, "standard_error": 0.067, "cells": 127, "mean_from_the_stack_with_no_layer": 0.016}, "r2SCAN": {"vacuum_step_hafnia_less_silica_eV": -1.816, "slab_gap_eV": 3.713, "highest_filled_state_shares": {"Si": 0.04, "O": 0.94, "Hf": 0.0, "W": 0.0, "Mg": 0.01}, "lowest_empty_state_shares": {"Si": 0.0, "O": 0.37, "Hf": 0.08, "W": 0.53, "Mg": 0.01}, "threshold_shift_V": 0.122, "largest_force_left_eV_per_angstrom": 0.106, "dopants": {"Mg": {"effective_coordination_number": 4.29, "oxygen_bond_angstrom": 2.044, "share_of_its_oxygens_on_Si": 0.55, "share_of_its_oxygens_on_Hf": 0.55}, "W": {"effective_coordination_number": 4.57, "oxygen_bond_angstrom": 1.845, "share_of_its_oxygens_on_Si": 0.2, "share_of_its_oxygens_on_Hf": 0.5}}, "Si_O_Si_bridges": 41, "oxygens_on_one_Si": 14, "O_O_bonds": 0}, "structure_from_the_learned_potentials": {"cell_angstrom": [10.5, 10.5, 29.0], "elements": "Si O O O O O Si O O O O O Si Si O Si O O O Si O O O Si O Si Si Si O O Si Si O Si Si Si O O O Si Si O Si O O Si O O O O O Si O Si O O O O Si O Si O Si O O O O O O O O O O O O O O O Hf Hf O O O O O Hf Hf Hf Hf O O O O O O O Hf O Hf Hf O Hf O Hf Hf O O O O O Hf O O O O O O Hf O O O Hf O O Hf Hf O Hf O O Hf O Hf Hf O Hf O O O O O O Hf Hf O O O O O O O O W Mg Mg Mg Mg O O O O W Mg Mg", "tags": "11011111001111111000010010000111011000100000100000101010101000101110011111122212122121211121221121222221222111211212211212111112221221221112221111111111111111111111", "positions_angstrom": [[6.557, 0.494, 15.802], [0.31, 6.965, 12.484], [5.498, 1.942, 8.046], [7.523, 9.581, 12.295], [9.517, 4.263, 11.233], [3.781, 7.563, 10.196], [2.479, 6.763, 9.649], [9.826, 4.996, 14.119], [8.62, 5.064, 6.946], [3.021, 6.167, 8.252], [8.601, 2.31, 12.872], [6.906, 4.408, 11.234], [6.29, 9.41, 11.232], [5.609, 4.396, 12.178], [4.797, 5.763, 11.894], [6.132, 5.383, 15.01], [5.334, 8.406, 12.095], [2.45, 4.68, 6.043], [6.457, 4.384, 8.275], [3.416, 8.642, 6.507], [3.221, 0.674, 7.686], [8.239, 5.87, 9.516], [1.993, 8.897, 7.303], [6.089, 3.212, 7.223], [7.451, 4.877, 15.828], [8.752, 9.887, 7.568], [2.376, 6.126, 6.737], [6.188, 8.374, 8.058], [5.011, 3.895, 6.22], [3.685, 1.529, 10.111], [1.776, 6.342, 12.341], [4.374, 1.452, 11.568], [9.232, 0.253, 6.268], [8.266, 5.248, 11.016], [9.554, 6.402, 13.352], [0.744, 7.982, 7.829], [3.233, 3.182, 8.038], [9.786, 8.64, 7.74], [1.136, 7.639, 9.359], [7.53, 5.58, 8.062], [8.826, 3.444, 6.847], [0.48, 1.343, 7.886], [0.002, 1.269, 6.326], [3.533, 9.895, 5.476], [2.035, 5.756, 10.829], [3.462, 3.5, 6.439], [7.404, 2.807, 6.376], [4.726, 8.61, 7.44], [8.807, 0.345, 8.887], [3.287, 2.171, 5.532], [2.927, 7.464, 12.637], [3.953, 1.818, 8.587], [6.758, 9.342, 15.631], [2.821, 0.724, 6.079], [0.644, 2.958, 12.844], [9.991, 2.781, 5.919], [4.924, 2.967, 11.898], [9.069, 2.975, 8.389], [4.251, 7.287, 11.731], [6.768, 6.92, 7.64], [9.789, 1.638, 8.946], [0.836, 6.633, 6.899], [9.831, 2.79, 11.891], [7.237, 9.408, 7.394], [5.764, 0.512, 11.314], [10.113, 1.866, 10.536], [9.23, 7.48, 14.515], [3.229, 7.18, 5.826], [1.272, 0.677, 5.565], [8.324, 6.356, 12.24], [6.004, 4.358, 13.761], [6.318, 8.806, 9.694], [1.468, 6.538, 18.638], [1.385, 3.754, 18.315], [9.224, 5.241, 19.794], [10.096, 5.251, 23.474], [2.039, 5.257, 23.514], [7.607, 3.509, 21.706], [2.456, 1.756, 18.121], [0.891, 0.002, 23.094], [5.949, 0.632, 17.332], [10.133, 3.501, 21.517], [2.04, 8.751, 23.514], [2.787, 1.072, 16.08], [4.84, 5.263, 23.455], [10.155, 10.476, 19.301], [3.471, 8.756, 21.979], [10.266, 3.369, 19.401], [2.658, 5.181, 17.588], [3.702, 8.547, 19.943], [4.842, 1.762, 23.457], [8.914, 8.654, 19.84], [10.133, 7.003, 21.518], [4.882, 7.008, 21.497], [0.92, 1.606, 19.478], [8.95, 1.772, 19.834], [8.724, 5.259, 22.002], [3.854, 7.212, 17.704], [8.723, 1.759, 22.001], [0.891, 7.004, 23.096], [7.609, 7.011, 21.706], [6.132, 0.011, 23.089], [4.841, 8.76, 23.453], [2.348, 8.584, 18.422], [0.892, 3.503, 23.096], [2.353, 0.003, 21.696], [4.881, 3.506, 21.501], [0.866, 8.831, 19.668], [9.182, 6.857, 17.652], [3.81, 5.28, 19.669], [6.133, 3.51, 23.088], [6.29, 6.962, 14.527], [6.498, 7.096, 17.55], [7.281, 5.261, 23.518], [1.094, 10.489, 17.55], [2.355, 3.506, 21.699], [10.096, 8.759, 23.473], [7.693, 5.217, 17.928], [3.761, 3.412, 17.724], [2.043, 1.752, 23.513], [6.468, 3.547, 17.861], [6.133, 7.011, 23.086], [6.397, 5.388, 19.518], [1.345, 8.244, 16.549], [5.174, 7.046, 19.366], [5.171, 7.731, 16.084], [8.97, 3.501, 17.864], [3.472, 1.756, 21.982], [7.284, 1.762, 23.524], [7.605, 0.012, 21.707], [5.076, 3.559, 19.325], [7.281, 8.762, 23.519], [3.471, 5.258, 21.981], [5.1, 0.073, 19.367], [2.352, 7.006, 21.694], [8.723, 8.762, 22.0], [6.156, 8.894, 19.293], [3.695, 1.86, 19.798], [1.99, 5.196, 13.389], [4.88, 0.009, 21.5], [10.101, 1.753, 23.47], [10.131, 10.499, 21.514], [10.189, 7.068, 19.428], [7.648, 1.83, 18.081], [3.657, 9.03, 15.524], [6.251, 1.731, 19.615], [8.638, 10.473, 18.007], [3.501, 0.914, 12.732], [1.413, 5.28, 15.99], [0.041, 2.906, 15.488], [4.776, 5.666, 15.891], [2.76, 3.152, 14.744], [2.003, 9.888, 15.807], [3.899, 1.58, 14.466], [7.142, 1.017, 12.839], [7.763, 8.669, 18.114], [8.644, 3.232, 14.95], [3.464, 10.348, 18.23], [5.817, 1.022, 14.454], [1.096, 10.051, 14.388], [7.807, 1.574, 15.941], [1.179, 3.846, 14.48], [10.474, 6.824, 16.044], [7.561, 8.385, 13.952]]}, "structure_after_r2SCAN": {"cell_angstrom": [10.5, 10.5, 29.0], "elements": "Si O O O O O Si O O O O O Si Si O Si O O O Si O O O Si O Si Si Si O O Si Si O Si Si Si O O O Si Si O Si O O Si O O O O O Si O Si O O O O Si O Si O Si O O O O O O O O O O O O O O O Hf Hf O O O O O Hf Hf Hf Hf O O O O O O O Hf O Hf Hf O Hf O Hf Hf O O O O O Hf O O O O O O Hf O O O Hf O O Hf Hf O Hf O O Hf O Hf Hf O Hf O O O O O O Hf Hf O O O O O O O O W Mg Mg Mg Mg O O O O W Mg Mg", "tags": "11011111001111111000010010000111011000100000100000101010101000101110011111122212122121211121221121222221222111211212211212111112221221221112221111111111111111111111", "positions_angstrom": [[6.639, -0.019, 15.581], [0.478, 6.762, 12.473], [5.498, 1.942, 8.046], [7.628, 9.417, 12.183], [9.636, 4.178, 11.228], [3.777, 7.568, 10.224], [2.488, 6.762, 9.642], [10.049, 4.89, 14.147], [8.62, 5.064, 6.946], [3.021, 6.167, 8.252], [8.695, 2.168, 12.832], [7.054, 4.209, 11.146], [6.341, 9.293, 11.2], [5.666, 4.196, 11.951], [4.961, 5.623, 11.678], [6.204, 4.863, 14.816], [5.47, 8.219, 12.094], [2.45, 4.68, 6.043], [6.457, 4.384, 8.275], [3.416, 8.642, 6.507], [3.221, 0.674, 7.686], [8.284, 5.828, 9.504], [1.993, 8.897, 7.303], [6.089, 3.212, 7.223], [7.54, 4.316, 15.579], [8.752, 9.887, 7.568], [2.376, 6.126, 6.737], [6.188, 8.374, 8.058], [5.011, 3.895, 6.22], [3.661, 1.284, 10.037], [1.927, 6.099, 12.313], [4.405, 1.316, 11.458], [9.232, 0.253, 6.268], [8.362, 5.122, 10.96], [9.69, 6.23, 13.293], [0.744, 7.982, 7.829], [3.233, 3.182, 8.038], [9.786, 8.64, 7.74], [1.139, 7.624, 9.362], [7.53, 5.58, 8.062], [8.826, 3.444, 6.847], [0.48, 1.343, 7.886], [0.002, 1.269, 6.326], [3.533, 9.895, 5.476], [2.12, 5.658, 10.755], [3.462, 3.5, 6.439], [7.404, 2.807, 6.376], [4.726, 8.61, 7.44], [8.807, 0.345, 8.887], [3.287, 2.171, 5.532], [3.096, 7.185, 12.682], [3.953, 1.818, 8.587], [6.758, 8.84, 15.369], [2.821, 0.724, 6.079], [0.764, 2.774, 12.742], [9.991, 2.781, 5.919], [4.904, 2.872, 11.498], [9.069, 2.975, 8.389], [4.356, 7.131, 11.68], [6.768, 6.92, 7.64], [9.789, 1.638, 8.946], [0.836, 6.633, 6.899], [9.918, 2.682, 11.856], [7.237, 9.408, 7.394], [5.812, 0.377, 11.286], [10.164, 1.787, 10.509], [9.268, 7.295, 14.421], [3.229, 7.18, 5.826], [1.272, 0.677, 5.565], [8.43, 6.216, 12.202], [5.957, 3.922, 13.532], [6.322, 8.712, 9.678], [1.656, 5.989, 18.408], [1.566, 3.194, 18.068], [9.369, 4.644, 19.514], [10.255, 4.648, 23.19], [2.198, 4.654, 23.229], [7.766, 2.906, 21.421], [2.592, 1.181, 17.869], [1.05, -0.601, 22.81], [6.072, 0.104, 17.116], [10.292, 2.898, 21.232], [2.199, 8.148, 23.229], [2.808, 0.564, 15.825], [4.999, 4.66, 23.171], [10.317, 9.886, 19.015], [3.63, 8.153, 21.694], [10.421, 2.791, 19.108], [2.889, 4.616, 17.377], [3.866, 7.989, 19.664], [5.001, 1.159, 23.172], [9.075, 8.055, 19.563], [10.292, 6.4, 21.233], [5.041, 6.405, 21.212], [1.062, 1.036, 19.214], [9.108, 1.191, 19.55], [8.883, 4.656, 21.717], [4.004, 6.686, 17.458], [8.882, 1.156, 21.717], [1.05, 6.401, 22.811], [7.768, 6.408, 21.421], [6.291, -0.592, 22.804], [5.0, 8.157, 23.168], [2.483, 8.027, 18.157], [1.051, 2.9, 22.812], [2.512, -0.6, 21.411], [5.04, 2.903, 21.216], [1.016, 8.249, 19.42], [9.319, 6.28, 17.416], [3.96, 4.692, 19.366], [6.292, 2.907, 22.804], [6.377, 6.438, 14.33], [6.65, 6.519, 17.3], [7.44, 4.658, 23.234], [1.222, 9.899, 17.319], [2.514, 2.903, 21.414], [10.255, 8.156, 23.189], [7.836, 4.647, 17.689], [3.944, 2.796, 17.47], [2.201, 1.149, 23.229], [6.637, 2.956, 17.61], [6.292, 6.408, 22.801], [6.54, 4.806, 19.257], [1.468, 7.714, 16.269], [5.334, 6.485, 19.094], [5.295, 7.236, 15.861], [9.126, 2.912, 17.565], [3.631, 1.152, 21.697], [7.442, 1.159, 23.239], [7.764, -0.591, 21.422], [5.247, 2.947, 19.056], [7.439, 8.159, 23.235], [3.63, 4.655, 21.697], [5.238, -0.511, 19.087], [2.511, 6.403, 21.41], [8.882, 8.158, 21.715], [6.317, 8.322, 19.005], [3.852, 1.244, 19.531], [2.179, 4.872, 13.256], [5.039, -0.594, 21.216], [10.259, 1.15, 23.185], [10.29, 9.896, 21.23], [10.365, 6.475, 19.164], [7.81, 1.239, 17.844], [3.793, 8.524, 15.262], [6.415, 1.138, 19.379], [8.784, 9.877, 17.738], [3.559, 0.824, 12.658], [1.562, 4.892, 15.867], [0.179, 2.544, 15.294], [4.874, 5.123, 15.733], [2.912, 2.864, 14.746], [2.131, 9.332, 15.524], [4.0, 1.282, 14.413], [7.275, 0.809, 12.789], [7.947, 8.058, 17.852], [8.775, 2.736, 14.879], [3.619, 9.768, 17.914], [5.874, 0.637, 14.317], [1.257, 9.472, 14.085], [7.956, 0.981, 15.693], [1.346, 3.567, 14.404], [10.538, 6.317, 15.794], [7.561, 7.963, 13.649]]}, "run_times": ["melt and quench of 2 cells with the learned potential PET-MAD, 64 runs (164 atoms): 1,999 to 5,488 s each on 4 vCPUs (AMD EPYC, Intel Xeon).", "r²SCAN relaxation, 128 runs (164 atoms): 104 to 896 s each on 16 vCPUs (AMD EPYC, Intel Xeon).", "HSE06 single point, 4 runs (164 atoms): 408 to 715 s each on 16 vCPUs (AMD EPYC, Intel Xeon)."]}